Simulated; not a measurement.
{"formula": "Mg5In4Ga", "space_group": "P4/mmm", "property": "relaxed structure and formation energy", "method": {"name": "r²SCAN", "program": "dft", "known_error": "On alloys and other crystals with few anions or none in our tests, it missed measured formation enthalpies by 0.05 eV per atom and volumes by 1.5% on average. Its competing phases and elements may have used any of our builds. Put on one zero, their energies agreed within 0.13 meV per atom in nine of ten, but about one magnetic run in fifty ended in another state."}, "notes": ["The hull is built from a list of measured and predicted phases of these elements, in the same method. Most of those were relaxed by a learned potential and then loosely by DFT, which in a few left the potential's cell as it was.", "The states at the Fermi level are averaged over about 0.1 eV.", "A label such as Mg1 counts that element's sites, in the structure's order.", "The formation energy is relative to hcp Mg, tetragonal In and α-Ga.", "Our list of phases has no other structure of this formula, so none was compared."], "caution": "Some of these results are doubtful; see the notes after them.", "values": {"formation_energy_eV_per_atom": -0.133, "energy_above_hull_meV_per_atom": 10, "cohesive_energy_eV_per_atom": 2.23, "band_gap_eV": 0.0, "states_at_fermi_level_per_eV_per_atom": 0.36, "unenhanced_sommerfeld_coefficient_mJ_per_K2_per_mol_of_atoms": 0.85, "density_g_per_cm3": 4.94, "volume_Å3_per_atom": 21.87, "magnetic_order": "none", "dimensions_of_bonding": 3, "is_polar": false, "nearest_neighbours_Å": {"Mg–Ga": 2.92, "Mg–In": 3.15}, "neighbours": {"Mg1": "8 In at 3.15 Å and 4 Mg at 3.20 Å [cuboctahedron]", "Mg2": "8 In (4 at 3.15 and 4 at 3.16 Å) and 4 Mg at 3.20 Å [cuboctahedron]", "Mg3": "4 Ga at 2.92 Å, 4 In at 3.18 Å and 4 Mg at 3.20 Å [cuboctahedron]", "In1": "8 Mg at 3.15 Å and 4 In at 3.20 Å [cuboctahedron]", "In2": "8 Mg (4 at 3.16 and 4 at 3.18 Å) and 4 In at 3.20 Å [cuboctahedron]", "Ga": "8 Mg at 2.92 Å and 4 Ga at 3.20 Å [cuboctahedron]"}, "lowest_mixture_of_other_formulas": [{"formula": "MgIn", "space_group": "P4/mmm", "share_of_atoms": 0.8, "formation_energy_eV_per_atom": -0.136, "structure_is_from": "the Materials Project"}, {"formula": "MgGa", "space_group": "Cmcm", "share_of_atoms": 0.2, "formation_energy_eV_per_atom": -0.173, "structure_is_by_analogy": true}], "energy_above_that_mixture_meV_per_atom": 10}, "structure": {"cell": {"a": 3.199, "c": 21.371}, "sites": [["Mg", "1a", 0, 0, 0], ["Mg", "2g", 0, 0, 0.2055], ["Mg", "2g", 0, 0, 0.4134], ["In", "2h", 0.5, 0.5, 0.1028], ["In", "2h", 0.5, 0.5, 0.3086], ["Ga", "1d", 0.5, 0.5, 0.5]], "relaxed_in": "r²SCAN", "before_relaxation": {"source": "a calculated one from the Alexandria database", "space_group": "P4/mmm", "cell": {"a": 3.522, "c": 18.393}, "sites": [["Mg", "1a", 0, 0, 0], ["Mg", "2g", 0, 0, 0.2075], ["Mg", "2g", 0, 0, 0.4135], ["In", "2h", 0.5, 0.5, 0.1041], ["In", "2h", 0.5, 0.5, 0.3102], ["Ga", "1d", 0.5, 0.5, 0.5]]}}, "notes_on_the_results": {"notes": ["DFT reaches this structure both by itself and after a learned potential has taken the relaxation's first steps. No distortion of lower symmetry was looked for, except any that an order of spins or orbitals brings, so the crystal may be unstable against one.", "The crystal's relaxation moved far from the starting structure.", "No moments survive from a start with parallel spins."]}, "run_times": {"relaxation_and_ground_state": ["The learned potential PET-MAD, first guess at the structure, which DFT may not use (10 atoms): 17 s on 4 vCPUs (AMD EPYC).", "r²SCAN single point, 5 runs (10 atoms): from 11 s (50 k-points, spin-polarised) to 19 s (144 k-points, spin-polarised, light settings) on 4 vCPUs (AMD EPYC), summing to 72 s.", "r²SCAN relaxation, 3 runs (10 atoms): from 8 s (196 k-points, 4 steps) to 12 s (484 k-points, 5 steps) on 16 vCPUs (AMD EPYC), summing to 29 s.", "r²SCAN relaxation, 2 runs (10 atoms): 10 s (64 k-points, 4 steps) and 46 s (162 k-points, 13 steps) on 4 vCPUs (AMD EPYC).", "r²SCAN single point with band energies (10 atoms, 196 k-points, bands at 120 k-points): 10 s on 16 vCPUs (AMD EPYC).", "Together these used 20 vCPU-minutes."]}}